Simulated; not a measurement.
{"formula": "C22H34N2Ni2O20", "space_group": "P-1", "property": "band gap and magnetic moments under pressure", "method": {"name": "r²SCAN+rVV10, from cells of slightly less and more volume with the shape and atoms relaxed, at 0 K", "program": "dft", "known_error": "In our tests of r²SCAN on nine mostly stiff crystals without moments, the gap's dE/d ln V was on average 1.0 eV from the measured one and its dE/dP 7 meV per GPa, though a soft crystal's error per GPa can be many times that, and those tests say nothing of a magnet's slopes."}, "notes": ["Its molecules, chains or layers are only weakly bound to one another, so the modulus, and any slope per GPa, is rough.", "The remaining notes are on the crystal's structure and ground state.", "Without a U, the gap in r²SCAN+rVV10 of a compound with moments on an open d shell can be several times too narrow.", "r²SCAN+rVV10 can choose the wrong magnetic order, or give one to a crystal that really has none."], "caution": "The crystal's structure or ground state is in some doubt; see the notes after the results.", "structure": {"cell": {"a": 6.998, "b": 10.421, "c": 10.348, "alpha": 111.05, "beta": 90.03, "gamma": 102.02}, "sites": [["N", "2i", 0.0189, 0.0199, 0.6446], ["H", "2i", 0.0397, 1.0042, 0.2723], ["H", "2i", 0.0863, 0.1899, 0.4899], ["H", "2i", 0.0827, 0.3224, 0.8307], ["H", "2i", 0.1375, 0.8209, 0.328], ["H", "2i", 0.1556, 0.0907, 0.6798], ["H", "2i", 0.1589, 0.8092, 0.7971], ["H", "2i", 0.1605, 0.8508, 0.5782], ["H", "2i", 0.2618, 0.4083, 0.3343], ["H", "2i", 0.2638, 0.9947, 0.4333], ["H", "2i", 0.2639, 0.1453, 0.1793], ["H", "2i", 0.2893, 0.9668, 0.8357], ["H", "2i", 0.3221, -0.0058, 0.1455], ["H", "2i", 0.3152, 0.3998, 0.4769], ["H", "2i", 0.3301, 0.7637, 0.9405], ["H", "2i", 0.4069, 0.5601, 0.2234], ["H", "2i", 0.4365, 0.2687, 0.5899], ["H", "2i", 0.4314, 0.6343, 0.4766], ["Ni", "1a", 0, 0, 0], ["Ni", "1g", 0, 0.5, 0.5], ["C", "2i", 0.0516, 0.8889, 0.5354], ["C", "2i", 0.1227, 0.9188, 0.4091], ["C", "2i", 0.1181, 0.5296, 0.7323], ["C", "2i", 0.1642, 0.4218, 0.9042], ["C", "2i", 0.1962, 0.5416, 0.8702], ["C", "2i", 0.2033, 0.2967, 0.064], ["C", "2i", 0.2367, 0.4282, 0.0319], ["C", "2i", 0.3012, 0.6697, 0.9657], ["C", "2i", 0.344, 0.5561, 0.1261], ["C", "2i", 0.3761, 0.6774, 0.0938], ["C", "2i", 0.4945, 0.1867, 0.8115], ["O", "2i", 0.0225, 0.4118, 0.648], ["O", "2i", 0.1034, 0.1854, 0.9734], ["O", "2i", 0.1463, 0.6361, 0.6957], ["O", "2i", 0.1588, 0.9098, 0.8405], ["O", "2i", 0.2123, 0.0425, 0.1577], ["O", "2i", 0.2611, 0.4593, 0.436], ["O", "2i", 0.278, 0.3036, 0.1783], ["O", "2i", 0.391, 0.1889, 0.7126], ["O", "2i", 0.4462, 0.2952, 0.508], ["O", "2i", 0.4916, 0.0778, 0.8391]], "relaxed_in": "r²SCAN+rVV10", "starting_structure": "a measured one from the Crystallography Open Database"}, "values": {"gap_slope_with_pressure_meV_per_GPa": -122, "gap_slope_with_log_volume_eV": 2.73, "least_direct_gap_slope_with_log_volume_eV": 3.01, "log_moment_slope_with_log_volume": -0.01, "hydrostatic_bulk_modulus_GPa": 22.4}, "ground_state": {"method": "r²SCAN+rVV10", "program": "dft", "energy_above_hull_meV_per_atom": 106, "band_gap_eV": 2.87, "magnetic_order": "ferrimagnetic", "kind_of_order_is_decided_in_this_method": false}, "notes_on_the_results": {"notes": ["With 2% less and more volume (steps of 0.02 in ln V), and the shape and atoms relaxed, in the same magnetic order, the pressure changes by +0.47 and −0.42 GPa, which is a bulk modulus of 22.4 GPa. Each 1% of volume changes a by 0.77%, b by −0.01% and c by 0.19%, and the angles too.", "The r²SCAN+rVV10 gap changes by −56 meV when squeezed and by +53 meV when stretched, so dE/d ln V is 2.73 eV and dE/dP is −122.3 meV per GPa.", "The least direct gap changes by −59 meV when squeezed and by +62 meV when stretched, so its dE/d ln V is 3.01 eV and its dE/dP is −134.7 meV per GPa.", "The integral of the spin density's size, which is 0.05 μB per atom, changes by +0.02% when squeezed and by −0.02% when stretched, so d ln m/d ln V is −0.01.", "The remaining notes are on the crystal's structure and ground state.", "The magnetic order is undecided, since the lowest states are too close to rank with confidence."]}, "run_times": {"this_property": ["r²SCAN+rVV10 relaxation in a fixed cell, 9 runs (80 atoms, 72 k-points, spin-polarised): from 54 s (2 steps) to 5.7 min (8 steps) on 16 vCPUs, summing to 25 min.", "r²SCAN+rVV10 single point with band energies, 3 runs (80 atoms, 72 k-points, spin-polarised): from 46 s to 2.3 min (both of those: bands at 57 k-points) on 16 vCPUs, summing to 5.2 min.", "Together these used 8.1 vCPU-hours."]}}